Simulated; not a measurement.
{"material": "amorphous Hf₅₄Ti₃₃La₁₃ oxide", "family": "amorphous high-κ oxides", "design": {"base": "Hf", "second": "Ti", "second_percent": 33, "third": "La", "third_percent": 13, "fourth": null, "fourth_percent": 0, "nitrogen": 0}, "nominal_atomic_percent": {"Hf": 18.4, "La": 4.43, "O": 65.93, "Ti": 11.24}, "method": "The learned potential PET-MAD-S 1.6 cooled 6 melts of about 98 atoms (starting temperature 3900 to 4400 K) at 87 to 97 K/ps, with its pressure corrected to DFT's, to 45% of their starting temperature, and then to 300 K in a few ps. r²SCAN+rVV10 then relaxed each glass's atoms and volume at 0 K. Springs kept the hot anions from pairing. So fast a quench leaves more disorder than a real glass has, and the composition may really crystallise or unmix. VASP then calculated the cells in r²SCAN+rVV10 at one k-point, without spin. A cell counts as relaxed if no force is over 0.15 eV/Å. A learned potential proposes how the ions follow a strain or a field, and directions in which it slides are pinned. That can leave one cell's modulus a fifth too high. The moduli are Voigt's averages, an upper bound. Neighbours are counted within 1.32 times the cation's usual distance to its three nearest anions, and their means are over the cations. The mean bond length averages each kind of bond's median. The formation energy is from the elements' crystals and molecules, whose runs had their own cutoff and k-meshes, with no correction. The electrons' responses are plain r²SCAN's. The spectrum is of independent electrons on a finer mesh, with the empty bands raised by HSE06's shift. Tauc's line is fitted where α is 30,000 to 200,000 per cm, and no gap is given where it ends well below the cells' lowest transitions. The index is at 633 nm, from ε∞ in a finite field, with that spectrum's dispersion.", "check_against_measurements": {"summary": "Against measurements on dense films and bulk glasses of oxides and oxynitrides, this method's mean error, and its root-mean-square error in a change, were: density 1% low and 5% (45 cases); Young's modulus 18% low and 21% (29 cases); index 1% high and 3% (34 cases); dielectric constant κ 3% low and 37% (76 cases); Tauc gap 13% low and 23% (31 cases, and 1 with no value). Over amorphous materials of all sorts, they were 1% high and 2% for 50 bond lengths, and 1% high and 13% for 53 coordination numbers. No formation energy or thermal conductivity was compared.", "properties": {"density": {"bar": "met", "least_change_taken_as_resolved": "12%"}, "Young's modulus": {"bar": "missed, with an error in a change of 21% (23% among films), against a bar of 11% and 64% for predicting no change", "least_change_taken_as_resolved": "26%"}, "refractive index": {"bar": "missed, with an error in a change of 4.1% among films, against a bar of 3.5% and 19% for predicting no change", "least_change_taken_as_resolved": "7%"}, "dielectric constant κ": {"bar": "missed, with an error in a change of 37% (45% among films), against a bar of 15% and 90% for predicting no change", "least_change_taken_as_resolved": "57%"}, "Tauc gap": {"bar": "missed, with an error in a change of 23%, against a bar of 9% and 39% for predicting no change", "least_change_taken_as_resolved": "26%"}, "mean bond length": {"bar": "missed, with an error in a change of 2.7% among films, against a bar of 2% and 22% for predicting no change", "least_change_taken_as_resolved": "4%"}, "mean coordination number": {"bar": "missed, with an error in a change of 13% (15% among films), against a bar of 10% and 69% for predicting no change", "least_change_taken_as_resolved": "17%"}}}, "density_g_per_cm3": {"mean": 7.367, "standard_error": 0.07, "cells": 6}, "youngs_modulus_gpa": {"mean": 127.268, "standard_error": 4.757, "cells": 6}, "refractive_index": {"mean": 2.177, "standard_error": 0.009, "cells": 4}, "static_dielectric_constant": {"mean": 23.007, "standard_error": 0.779, "cells": 4}, "tauc_gap_ev": {"mean": 4.414, "standard_error": 0.028, "cells": 4}, "mean_coordination": {"mean": 6.345, "standard_error": 0.063, "cells": 6}, "mean_bond_length_angstrom": {"mean": 2.126, "standard_error": 0.007, "cells": 6}, "formation_energy_ev_per_atom": {"mean": -3.617, "standard_error": 0.006, "cells": 6}, "reuss_lower_bound_on_youngs_modulus_gpa": 103.899, "neighbours": {"Hf": {"O": {"number": 6.491, "median_distance_angstrom": 2.109}}, "La": {"O": {"number": 7.808, "median_distance_angstrom": 2.532}}, "O": {"Hf": {"number": 1.811, "median_distance_angstrom": 2.109}, "La": {"number": 0.525, "median_distance_angstrom": 2.532}, "Ti": {"number": 0.943, "median_distance_angstrom": 1.934}}, "Ti": {"O": {"number": 5.53, "median_distance_angstrom": 1.934}}}, "spectrum": {"note": "Near and below the gap it includes the defect states that so fast a quench leaves.", "photon_energy_ev": [3.4, 3.9, 4.4, 4.9, 5.4, 5.9, 6.4, 6.9, 7.4], "epsilon_2": [0.0, 0.0, 0.045, 0.47, 1.786, 2.942, 3.46, 3.877, 4.59]}, "notes_on_the_results": {"remarks": ["HSE06's highest filled and lowest empty levels at Γ, which may be a defect's, lie 4.29, 4.12, 4.14, 4.40 eV apart in the cells. It puts the six levels on each side of the gap 1.22 eV further apart, on average, than r²SCAN does.", "Tauc's line is fitted to the cells' mean r²SCAN spectrum of independent electrons, raised by that much, where α is 30,000 to 200,000 cm⁻¹. α first reaches 10,000 cm⁻¹ at 4.55 eV and 100,000 cm⁻¹ at 5.15 eV.", "The cells' own indices are 2.186, 2.156, 2.196, 2.172, and those cells' mean density is 7.383 g/cm³."]}, "run_times": ["melt and quench on the learned potential PET-MAD-S 1.6 (with VASP's single points, to correct its pressure), 6 runs (97 to 102 atoms): 6,405 to 11,289 s each on 4 vCPUs (AMD EPYC).", "r²SCAN+rVV10 relaxation in VASP, 6 runs (97 to 102 atoms): 467 to 1,912 s each on 16 vCPUs (AMD EPYC, Intel Xeon).", "r²SCAN response to a field in VASP, 4 runs (97 to 102 atoms): 2,138 to 3,485 s each on 16 vCPUs (AMD EPYC).", "r²SCAN+rVV10 force constants in VASP, 4 runs (97 to 102 atoms): 800 to 1,478 s each on 16 vCPUs (AMD EPYC, Intel Xeon).", "r²SCAN+rVV10 elastic constants in VASP, 6 runs (97 to 102 atoms): 1,364 to 3,909 s each on 16 vCPUs (AMD EPYC, Intel Xeon).", "HSE06 levels in VASP, 4 runs (97 to 102 atoms): 436 to 562 s each on 16 vCPUs (AMD EPYC).", "r²SCAN optical spectrum in VASP, 4 runs (97 to 102 atoms): 836 to 1,193 s each on 16 vCPUs (AMD EPYC, Intel Xeon)."]}